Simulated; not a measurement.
{"formula": "RbPaAs2", "space_group": "R-3m", "property": "relaxed structure and formation energy", "method": {"name": "r²SCAN+rVV10", "program": "dft", "known_error": "On compounds of Pa to Cm in our tests, with or without rVV10, it missed over 50 measured formation enthalpies by 0.07 to 0.08 eV per atom and 147 volumes by 2.2% on average."}, "notes": ["A learned potential took the relaxation's first steps, and DFT finished it. No distortion of lower symmetry was looked for, except any that an order of spins or orbitals brings, so the crystal may be unstable against one.", "The values with spin–orbit coupling rest on a further run, with no atom moved. All the others leave it out. With Pa to Cm we haven't tested the coupling's effect on the formation energy against measurement, and it can differ much between functionals and between programs.", "The hull is built from a list of measured and predicted phases of these elements, in the same method. Most of those were relaxed by a learned potential and then loosely by DFT, which in a few left the potential's cell as it was.", "In our tests the cohesive energies of Th to Cm missed by up to 1 eV per atom.", "The formation energy is relative to bcc Rb, tetragonal Pa and grey As.", "Our list of phases has no other structure of this formula, so none was compared.", "Few compounds of Pa have been made, so a missing competing phase is likelier than usual.", "Protactinium has no stable isotope, so this crystal is radioactive.", "The gap in r²SCAN+rVV10 is typically 20 to 30% too narrow, by our tests."], "values": {"formation_energy_eV_per_atom": -0.981, "energy_above_hull_meV_per_atom": 0, "cohesive_energy_eV_per_atom": 4.43, "band_gap_eV": 1.31, "gap_is_direct": false, "least_direct_gap_eV": 1.38, "density_g_per_cm3": 6.24, "volume_Å3_per_atom": 31.02, "magnetic_order": "none", "formation_energy_with_spin_orbit_eV_per_atom": -1.0, "band_gap_with_spin_orbit_eV": 1.22, "least_direct_gap_with_spin_orbit_eV": 1.27, "dimensions_of_bonding": 3, "is_polar": false, "nearest_neighbours_Å": {"Pa–As": 2.85, "Rb–As": 3.51}, "neighbours": {"Rb": "6 As at 3.51 Å", "Pa": "6 As at 2.85 Å [PaAs₆ octahedron, angles 83 to 97°]", "As": "3 Pa at 2.85 Å and 3 Rb at 3.51 Å"}, "lowest_mixture_of_other_formulas": [{"formula": "Pa3As4", "space_group": "I-43d", "share_of_atoms": 0.583, "formation_energy_eV_per_atom": -1.184, "structure_is_from": "the Materials Project"}, {"formula": "Rb5As4", "space_group": "C2/m", "share_of_atoms": 0.321, "formation_energy_eV_per_atom": -0.565, "structure_is_by_analogy": true}, {"formula": "Rb3As", "space_group": "P6_3/mmc", "share_of_atoms": 0.095, "formation_energy_eV_per_atom": -0.417, "structure_is_from": "the Materials Project"}], "energy_above_that_mixture_meV_per_atom": -69}, "structure": {"cell": {"a": 4.267, "c": 23.606}, "sites": [["Rb", "3a", 0, 0, 0], ["Pa", "3b", 0, 0, 0.5], ["As", "6c", 0, 0, 0.2272]], "relaxed_in": "r²SCAN+rVV10", "before_relaxation": {"source": "a calculated one from the Alexandria database", "space_group": "R-3m", "cell": {"a": 4.311, "c": 23.873}, "sites": [["Rb", "3a", 0, 0, 0], ["Pa", "3b", 0, 0, 0.5], ["As", "6c", 0, 0, 0.2261]]}}, "notes_on_the_results": {"notes": ["Through its 6 As, Pa shares edges with 6 Pa. That count leaves out Rb.", "The relaxed crystal is itself among the listed phases, one from Alexandria.", "No moments survive from a start with parallel spins.", "The band gap is indirect, from a point near k = (0.19, 0.18, 1.4) to a point near k = (0, 0.13, 1.47). The least direct gap lies at a point near k = (0.18, 0.16, 1.38). Here k is in the reciprocal axes of the conventional cell."]}, "run_times": {"relaxation_and_ground_state": ["The learned potential PET-MAD, first guess at the structure, which DFT may not use (4 atoms): 13 s on 4 vCPUs (Intel Xeon).", "r²SCAN+rVV10 single point, 3 runs (4 atoms): from 10 s (50 k-points) to 26 s (100 k-points, spin-polarised) on 4 vCPUs (Intel Xeon), summing to 54 s.", "r²SCAN+rVV10 relaxation (4 atoms, 100 k-points, 5 steps): 32 s on 4 vCPUs (Intel Xeon 6975P-C).", "r²SCAN+rVV10 single point with band energies, 3 runs (4 atoms, 81 k-points): from 8 s (bands at 30 k-points) to 21 s (bands at 70 k-points) on 4 vCPUs, summing to 42 s.", "r²SCAN+rVV10+SOC single point with band energies (4 atoms, 50 k-points, bands at 12 k-points): 37 s on 4 vCPUs (Intel Xeon 6975P-C).", "Together these used 12 vCPU-minutes."]}}